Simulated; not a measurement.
{"material": "amorphous SiO₂/largely crystalline HfO₂ with an oxide layer of 75% Sr and 25% Tc", "family": "dipole layers between amorphous silica and largely crystalline hafnia", "design": {"dopant": "Tc", "codopant": "Sr", "share": 75}, "added_cations_1e14_per_cm2": {"Sr": 5.44, "Tc": 1.81}, "method": "Learned potentials made this structure. NEP89 quenched the two films, and PET-MAD relaxed them, and then, with every mass set to 25 u, melted the middle of the stack at 5000 K, held it at 3200 K for 4.5 ps, cooled it to 1400 K in 9 ps and then to 100 K, and relaxed it. r²SCAN at 500 eV (PAW, Γ point, dipole correction) then relaxed it for up to 12 steps, towards 0.12 eV/Å. Atoms tagged 0 stayed where the potentials put them, and those tagged 2 moved as one body. The undoped stacks' and crystalline oxides' values were calculated beforehand in the DFT code, with the same PAW files. A threshold shift is the vacuum step of a blank, which is the same stack with a layer of HfO₂, less this stack's. In trials with Tc alone, no chain of bonds joined the silica to the hafnia in 8 of 11 cells. The shift of such a cell is that of two separate faces with the oxide between them, and not of a bonded gate stack.", "check_against_measurements": "This method missed its check: for six elements, differences between mean shifts were 0.32 V off, where 0.25 was allowed and predicting no change gives 0.44. That supports a large change's direction, and not its size. The other quantities are unchecked. Measured with Sr alone, in other stacks: the most negative of five caps of unknown dose (Kirsch et al., Applied Physics Letters, 2008), whose shifts were 0.25 to 0.6 V in size (Sivasubramani et al., VLSI Symposium 2007). No measured shift was compared for Tc.", "limits": "There is no silicon channel, gate metal or fixed charge, and the layer was put at the interface by hand. The potentials have no explicit long-range electrostatics. PET-MAD's energies favour large dipoles more than r²SCAN's do, so it probably exaggerates differences between layers. The slab's free faces can set its gap. The melt's height is fixed by an assumed volume for each oxide, which the added thickness mostly repeats.", "note": "This is one small glass. Its step scatters from glass to glass by 0.6 to 1.2 V, depending on the layer, so only the mean of many is a prediction. A state's shares are as the DFT code divides it among the atoms, and another division would give other shares.", "zero_of_the_shifts": "The blank only adds HfO₂ to HfO₂, which should shift nothing, yet its vacuum step lies 0.26 ± 0.05 V from that of the stack with no layer, for an unknown cause. So the zero of these shifts is unsure by about that much, and those from the blank were mostly more negative than the measured ones.", "threshold_shift_of_all_cells_V": {"mean": -0.883, "standard_error": 0.09, "cells": 110, "mean_from_the_stack_with_no_layer": -0.602}, "r2SCAN": {"vacuum_step_hafnia_less_silica_eV": -0.535, "slab_gap_eV": 1.776, "highest_filled_state_shares": {"O": 0.94, "Si": 0.04, "Hf": 0.01, "Sr": 0.01, "Tc": 0.0}, "lowest_empty_state_shares": {"O": 0.5, "Si": 0.0, "Hf": 0.01, "Sr": 0.01, "Tc": 0.48}, "threshold_shift_V": -1.092, "largest_force_left_eV_per_angstrom": 0.038, "dopants": {"Sr": {"effective_coordination_number": 5.48, "oxygen_bond_angstrom": 2.532, "share_of_its_oxygens_on_Si": 0.5, "share_of_its_oxygens_on_Hf": 0.46}, "Tc": {"effective_coordination_number": 3.95, "oxygen_bond_angstrom": 1.721, "share_of_its_oxygens_on_Si": 0.0, "share_of_its_oxygens_on_Hf": 0.25}}, "Si_O_Si_bridges": 41, "oxygens_on_one_Si": 13, "O_O_bonds": 0}, "structure_from_the_learned_potentials": {"cell_angstrom": [10.5, 10.5, 30.0], "elements": "O O O Si O Si Si Si O O O O O O Si O Si Si O O O O O O Si O Si O O Si Si Si O Si O O O Si Si O O O O O O O O Si O O O Si O Si O O O O O O Si O Si O Si O Si O Si O Si O O O O O O O Hf O O O O O O Hf Hf Hf O Hf O Hf O O Hf O O O O O O O O O O Hf O O Hf O O O O Hf O Hf Hf O O O O Hf O Hf O O Hf O O O Hf Hf O O Hf Hf Hf Hf O Hf Hf O O Hf O Sr O O O Tc Sr O Sr O O Sr O O O Tc O Sr O O Sr", "tags": "101000111111111001111000110001010101111100111011101011100000001001110000112112112122122211111222121211211222112211112222212112211111212222212221111111111111111111111", "positions_angstrom": [[6.523, 3.902, 12.531], [4.009, 0.845, 5.822], [7.804, 5.738, 19.112], [4.506, 9.771, 5.936], [3.148, 3.468, 6.289], [2.521, 4.906, 6.885], [2.751, 5.028, 9.735], [9.042, 2.031, 9.9], [1.725, 0.592, 12.436], [9.401, 5.411, 10.979], [6.996, 2.813, 18.341], [9.394, 0.546, 14.378], [1.142, 5.305, 9.725], [6.25, 4.068, 15.247], [5.384, 9.103, 11.436], [4.399, 2.02, 8.182], [7.486, 9.611, 6.128], [4.058, 2.298, 9.786], [5.409, 2.686, 10.515], [3.448, 1.019, 10.518], [5.29, 9.219, 19.023], [7.993, 0.663, 5.987], [10.472, 0.589, 6.371], [8.596, 8.468, 5.714], [8.439, 2.917, 17.587], [6.218, 5.179, 10.218], [9.773, 7.464, 6.269], [3.448, 8.718, 5.225], [9.188, 4.302, 8.399], [3.241, 0.381, 12.014], [3.411, 1.947, 6.884], [6.542, 3.74, 10.935], [0.634, 7.739, 5.38], [8.876, 5.763, 17.883], [2.069, 1.305, 7.542], [3.315, 9.001, 16.79], [10.39, 3.018, 10.206], [7.207, 4.193, 13.998], [10.126, 4.594, 9.818], [7.868, 3.068, 10.346], [2.666, 6.396, 6.177], [0.243, 10.16, 8.767], [10.059, 8.189, 10.551], [2.971, 3.482, 10.132], [8.021, 5.588, 13.832], [9.349, 5.873, 6.197], [9.657, 2.658, 18.639], [5.564, 0.165, 13.873], [3.729, 6.092, 10.485], [8.902, 1.745, 8.265], [5.82, 9.709, 9.955], [9.834, 4.478, 6.91], [5.693, 7.511, 11.438], [8.26, 1.592, 14.771], [9.207, 0.828, 10.894], [1.863, 9.152, 7.065], [10.144, 7.732, 7.846], [6.03, 9.548, 5.355], [9.42, 3.087, 6.105], [0.948, 4.583, 7.059], [9.185, 1.55, 6.665], [3.348, 5.159, 8.243], [5.314, 6.511, 10.22], [7.209, 9.273, 7.691], [2.166, 7.961, 5.951], [6.227, 9.793, 12.641], [10.258, 8.678, 9.124], [6.731, 1.153, 14.454], [1.078, 0.036, 7.427], [4.611, 9.432, 7.534], [5.838, 8.989, 8.489], [5.655, 7.423, 8.877], [2.044, 0.066, 15.101], [5.242, 6.19, 18.946], [1.619, 4.238, 24.722], [1.401, 2.676, 15.257], [8.444, 7.154, 17.232], [4.058, 0.729, 24.772], [9.632, 2.567, 20.638], [4.633, 2.45, 19.291], [1.654, 2.492, 22.766], [10.426, 0.661, 21.093], [1.618, 0.738, 24.719], [6.871, 7.733, 24.723], [8.027, 1.137, 20.442], [5.496, 4.232, 23.249], [0.248, 4.235, 23.247], [8.164, 5.981, 24.347], [2.371, 6.355, 19.581], [6.5, 2.548, 20.359], [0.883, 7.632, 17.128], [4.166, 5.907, 20.539], [2.845, 4.341, 20.804], [4.061, 4.231, 24.773], [5.496, 0.73, 23.25], [9.309, 0.734, 24.775], [2.255, 4.17, 17.627], [1.656, 9.483, 22.765], [7.675, 7.827, 20.521], [9.312, 4.233, 24.772], [3.903, 7.912, 14.248], [10.329, 5.743, 18.672], [9.627, 2.486, 22.957], [4.712, 7.719, 21.238], [10.462, 4.411, 21.083], [8.162, 9.481, 24.348], [9.632, 9.486, 22.959], [4.379, 2.481, 22.959], [8.66, 9.649, 20.245], [5.327, 4.137, 21.166], [6.906, 5.984, 22.764], [9.63, 5.984, 22.953], [2.416, 9.106, 19.577], [6.699, 7.677, 18.586], [10.213, 7.431, 20.891], [1.431, 4.461, 19.318], [8.161, 2.483, 24.35], [4.381, 9.48, 22.957], [6.907, 9.478, 22.766], [6.87, 4.235, 24.72], [1.62, 7.732, 24.716], [4.213, 9.556, 20.585], [1.657, 5.98, 22.76], [9.64, 6.123, 12.899], [8.476, 3.037, 14.056], [4.381, 5.981, 22.957], [0.245, 0.737, 23.249], [2.839, 0.582, 20.935], [1.408, 0.93, 17.596], [8.058, 3.847, 20.836], [1.321, 0.371, 19.619], [3.497, 2.472, 20.891], [9.312, 7.731, 24.769], [5.349, 0.862, 21.161], [0.248, 7.732, 23.244], [5.499, 7.73, 23.25], [2.912, 5.98, 24.345], [2.911, 2.483, 24.348], [4.061, 7.73, 24.773], [8.705, 6.01, 20.932], [2.912, 9.48, 24.347], [6.904, 2.482, 22.767], [6.868, 0.732, 24.72], [0.965, 7.703, 19.045], [5.954, 7.878, 16.637], [4.869, 4.216, 17.198], [8.776, 4.414, 16.979], [10.049, 7.802, 13.808], [3.749, 6.355, 16.332], [2.197, 1.405, 16.094], [9.7, 8.892, 15.982], [1.485, 2.44, 19.892], [0.272, 2.609, 12.802], [4.294, 0.95, 13.173], [8.339, 1.777, 16.427], [5.936, 0.419, 17.298], [0.468, 4.934, 13.585], [5.204, 9.867, 15.214], [7.772, 9.524, 18.516], [4.304, 7.963, 15.892], [3.856, 1.779, 16.375], [10.186, 9.778, 12.401], [3.798, 9.355, 11.719], [10.346, 9.513, 19.114], [1.399, 5.561, 15.784]]}, "structure_after_r2SCAN": {"cell_angstrom": [10.5, 10.5, 30.0], "elements": "O O O Si O Si Si Si O O O O O O Si O Si Si O O O O O O Si O Si O O Si Si Si O Si O O O Si Si O O O O O O O O Si O O O Si O Si O O O O O O Si O Si O Si O Si O Si O Si O O O O O O O Hf O O O O O O Hf Hf Hf O Hf O Hf O O Hf O O O O O O O O O O Hf O O Hf O O O O Hf O Hf Hf O O O O Hf O Hf O O Hf O O O Hf Hf O O Hf Hf Hf Hf O Hf Hf O O Hf O Sr O O O Tc Sr O Sr O O Sr O O O Tc O Sr O O Sr", "tags": "101000111111111001111000110001010101111100111011101011100000001001110000112112112122122211111222121211211222112211112222212112211111212222212221111111111111111111111", "positions_angstrom": [[6.478, 3.937, 12.47], [4.009, 0.845, 5.822], [7.539, 5.49, 18.801], [4.506, 9.771, 5.936], [3.148, 3.468, 6.289], [2.521, 4.906, 6.885], [2.741, 5.02, 9.734], [9.032, 2.024, 9.892], [1.704, 0.526, 12.306], [9.301, 5.445, 10.869], [6.933, 2.676, 18.092], [9.304, 0.412, 14.207], [1.132, 5.298, 9.731], [6.241, 3.944, 15.168], [5.386, 9.044, 11.396], [4.399, 2.02, 8.182], [7.486, 9.611, 6.128], [4.041, 2.28, 9.77], [5.381, 2.636, 10.529], [3.416, 0.972, 10.418], [5.149, 9.019, 18.737], [7.993, 0.663, 5.987], [10.472, 0.589, 6.371], [8.596, 8.468, 5.714], [8.376, 2.803, 17.358], [6.171, 5.127, 10.129], [9.773, 7.464, 6.269], [3.448, 8.718, 5.225], [9.188, 4.302, 8.399], [3.219, 0.316, 11.901], [3.411, 1.947, 6.884], [6.508, 3.716, 10.889], [0.634, 7.739, 5.38], [8.676, 5.601, 17.639], [2.069, 1.305, 7.542], [3.075, 8.66, 16.421], [10.366, 3.028, 10.184], [7.197, 4.12, 13.931], [10.108, 4.603, 9.796], [7.838, 3.036, 10.32], [2.666, 6.396, 6.177], [0.243, 10.16, 8.767], [9.985, 8.161, 10.521], [2.964, 3.47, 10.113], [8.039, 5.499, 13.824], [9.349, 5.873, 6.197], [9.607, 2.582, 18.404], [5.482, 0.076, 13.808], [3.717, 6.087, 10.478], [8.902, 1.745, 8.265], [5.854, 9.7, 9.95], [9.834, 4.478, 6.91], [5.719, 7.459, 11.408], [8.192, 1.466, 14.619], [9.237, 0.837, 10.898], [1.863, 9.152, 7.065], [10.144, 7.732, 7.846], [6.03, 9.548, 5.355], [9.42, 3.087, 6.105], [0.948, 4.583, 7.059], [9.185, 1.55, 6.665], [3.348, 5.159, 8.243], [5.304, 6.48, 10.188], [7.209, 9.273, 7.691], [2.166, 7.961, 5.951], [6.206, 9.711, 12.616], [10.224, 8.686, 9.116], [6.636, 1.061, 14.411], [1.078, 0.036, 7.427], [4.611, 9.432, 7.534], [5.838, 8.989, 8.489], [5.655, 7.423, 8.877], [2.025, -0.052, 14.832], [5.034, 6.002, 18.655], [1.43, 3.991, 24.415], [1.263, 2.534, 15.022], [8.268, 6.997, 17.005], [3.868, 0.482, 24.465], [9.489, 2.321, 20.382], [4.529, 2.195, 18.957], [1.465, 2.244, 22.459], [10.267, 0.404, 20.776], [1.428, 0.491, 24.412], [6.681, 7.486, 24.416], [7.89, 0.937, 20.128], [5.306, 3.985, 22.942], [0.058, 3.988, 22.94], [7.974, 5.734, 24.04], [2.219, 6.097, 19.302], [6.37, 2.35, 20.081], [0.658, 7.262, 16.949], [3.998, 5.669, 20.253], [2.691, 4.083, 20.479], [3.871, 3.984, 24.466], [5.306, 0.483, 22.943], [9.119, 0.487, 24.468], [2.052, 3.962, 17.338], [1.467, 9.236, 22.458], [7.65, 7.602, 20.165], [9.122, 3.986, 24.465], [3.962, 7.777, 13.898], [10.006, 5.58, 18.661], [9.437, 2.239, 22.65], [4.58, 7.484, 20.921], [10.346, 4.151, 20.813], [7.972, 9.234, 24.041], [9.442, 9.239, 22.652], [4.189, 2.234, 22.652], [8.547, 9.446, 19.925], [5.154, 3.888, 20.854], [6.716, 5.736, 22.456], [9.44, 5.736, 22.646], [2.297, 8.88, 19.27], [6.53, 7.472, 18.324], [10.176, 7.249, 20.693], [1.248, 4.204, 19.04], [7.971, 2.236, 24.043], [4.191, 9.233, 22.65], [6.717, 9.23, 22.459], [6.681, 3.988, 24.412], [1.43, 7.485, 24.409], [4.069, 9.326, 20.299], [1.467, 5.733, 22.453], [9.582, 6.08, 12.793], [8.409, 2.913, 13.907], [4.191, 5.734, 22.65], [0.055, 0.49, 22.942], [2.692, 0.339, 20.658], [1.284, 0.7, 17.304], [7.943, 3.634, 20.565], [1.197, 0.138, 19.329], [3.366, 2.222, 20.563], [9.122, 7.484, 24.462], [5.194, 0.642, 20.85], [0.058, 7.485, 22.937], [5.309, 7.483, 22.943], [2.722, 5.733, 24.038], [2.721, 2.235, 24.041], [3.871, 7.483, 24.466], [8.707, 5.741, 20.53], [2.722, 9.232, 24.04], [6.714, 2.234, 22.46], [6.678, 0.485, 24.412], [0.84, 7.474, 18.847], [5.812, 7.65, 16.355], [4.728, 4.049, 16.972], [8.736, 4.276, 16.708], [10.066, 7.705, 13.75], [3.665, 6.083, 15.892], [2.094, 1.273, 15.844], [9.576, 8.768, 15.931], [1.378, 2.185, 19.587], [0.197, 2.492, 12.66], [4.262, 0.886, 13.058], [8.35, 1.622, 16.258], [5.846, 0.327, 17.142], [0.417, 4.837, 13.318], [5.06, 9.76, 15.112], [7.631, 9.356, 18.214], [4.198, 7.732, 15.567], [3.737, 1.68, 16.134], [10.22, 9.682, 12.367], [3.79, 9.298, 11.599], [10.218, 9.289, 18.774], [1.318, 5.409, 15.49]]}, "run_times": ["melt and quench of 2 cells with the learned potential PET-MAD, 64 runs (165 atoms): 2,570 to 5,866 s each on 4 vCPUs (AMD EPYC, Intel Xeon).", "r²SCAN relaxation, 127 runs (165 atoms): 171 to 1,228 s each on 16 vCPUs (AMD EPYC, Intel Xeon).", "HSE06 single point, 4 runs (165 atoms): 699 to 2,235 s each on 16 vCPUs (AMD EPYC, Intel Xeon)."]}